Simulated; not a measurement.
{"formula": "MoO3", "space_group": "Pc", "property": "electric field gradients and quadrupole couplings", "method": {"name": "r²SCAN+rVV10", "program": "dft", "known_error": "In our tests on 74 crystals, 83 quadrupole couplings of various elements lay typically 10% from the measured ones, and within 25% four times in five, though small ones can be far off."}, "notes": ["The gradients are for atoms at rest. Vzz is the tensor's principal value of largest size. A coupling is the size of eQVzz/h, for the isotope's tabulated quadrupole moment Q (Stone, IAEA, INDC(NDS)-0833, 2021). A site's number counts its element's sites in the structure's order.", "The remaining notes are on the crystal's structure and ground state.", "The gap in r²SCAN+rVV10 is typically 20 to 30% too narrow, by our tests."], "caution": "The crystal's structure or ground state is in some doubt; see the notes after the results.", "values": {"sites": {"Mo1": {"Vzz_1e21_V_per_m2": 12.7, "asymmetry": 0.12, "isotope": "95Mo", "quadrupole_coupling_size_MHz": 6.74, "highest_NQR_line_MHz": 2.02}, "Mo2": {"Vzz_1e21_V_per_m2": 18.5, "asymmetry": 0.07, "isotope": "95Mo", "quadrupole_coupling_size_MHz": 9.86, "highest_NQR_line_MHz": 2.95}, "O1": {"Vzz_1e21_V_per_m2": 4.53, "asymmetry": 0.2, "Vzz_axis": "at 24° to its shortest bond (to Mo)", "isotope": "17O", "quadrupole_coupling_size_MHz": 2.81, "highest_NQR_line_MHz": 0.835}, "O2": {"Vzz_1e21_V_per_m2": 4.38, "asymmetry": 0.61, "Vzz_axis": "at 36° to its shortest bond (to Mo)", "isotope": "17O", "quadrupole_coupling_size_MHz": 2.71, "highest_NQR_line_MHz": 0.764}, "O3": {"Vzz_1e21_V_per_m2": 1.7, "asymmetry": 0.46, "Vzz_axis": "at 25° to its shortest bond (to Mo)", "isotope": "17O", "quadrupole_coupling_size_MHz": 1.05, "highest_NQR_line_MHz": 0.304}, "O4": {"Vzz_1e21_V_per_m2": 4.38, "asymmetry": 0.13, "Vzz_axis": "towards a neighbouring Mo", "isotope": "17O", "quadrupole_coupling_size_MHz": 2.71, "highest_NQR_line_MHz": 0.811}, "O5": {"Vzz_1e21_V_per_m2": 4.65, "asymmetry": 0.32, "Vzz_axis": "at 33° to its shortest bond (to Mo)", "isotope": "17O", "quadrupole_coupling_size_MHz": 2.88, "highest_NQR_line_MHz": 0.846}, "O6": {"Vzz_1e21_V_per_m2": 0.78, "asymmetry": 0.48, "Vzz_axis": "at 77° to its shortest bond (to Mo)", "isotope": "17O", "quadrupole_coupling_size_MHz": 0.483, "highest_NQR_line_MHz": 0.139}}}, "structure": {"cell": {"a": 8.363, "b": 4.878, "c": 5.328, "beta": 112.34}, "sites": [["Mo", "2a", 0, 0.23, 0], ["Mo", "2a", 0.4989, 0.2696, 0.2446], ["O", "2a", -0.024, 0.5398, 0.1695], ["O", "2a", 0.107, -0.0299, 0.8019], ["O", "2a", 0.2937, 0.39, 0.1203], ["O", "2a", 0.482, 0.0244, 0.9339], ["O", "2a", 0.6026, 0.5064, 1.0299], ["O", "2a", 0.8024, 0.0815, 0.8817]], "relaxed_in": "r²SCAN+rVV10", "starting_structure": "a calculated one from the Materials Project"}, "ground_state": {"method": "r²SCAN+rVV10", "program": "dft", "energy_above_hull_meV_per_atom": 79, "magnetic_order": "none"}, "notes_on_the_results": {"notes": ["By Löwdin's projections, O1's p orbital along the axis of Vzz holds 1.54 electrons, and the two across it 1.65 each on average; O4's p orbital along the axis of Vzz holds 1.53 electrons, and the two across it 1.63 each on average; O5's p orbital along the axis of Vzz holds 1.53 electrons, and the two across it 1.63 each on average. These counts move charge from anions to cations, so they compare only between sites with like neighbours, and to about 0.03 electron. In our tests an imbalance of under 0.2 electron followed the gradient poorly.", "The remaining notes are on the crystal's structure and ground state.", "The crystal's relaxation moved far from the starting structure.", "The crystal lies 79 meV per atom above another structure of this formula, in space group P2_1/c."]}, "run_times": {"this_property": ["r²SCAN+rVV10 single point with electric field gradients (16 atoms, 192 k-points): 15 s on 16 vCPUs (AMD EPYC).", "r²SCAN+rVV10 single point (16 atoms, 192 k-points): 18 s on 16 vCPUs (AMD EPYC).", "Together these used 8.8 vCPU-minutes."]}}